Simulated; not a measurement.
{"formula": "CsMoHP2O9", "space_group": "P2_1/c", "property": "effective masses", "method": {"name": "r²SCAN without spin–orbit coupling or phonons, as the bare bands' conductivity masses, averaged over each edge's carriers at 300 K", "program": "The DFT code and BoltzTraP2 26.3.1"}, "notes": ["A carrier's mass is the harmonic mean over directions.", "The distance to the next band is the least at one k-point, among the states within 0.1 eV of the edge.", "Values are capped at 50 mₑ. A heavier mass is only rough, and the interpolation's noise can make it far too light.", "Coordinates of k are in the reciprocal axes of the conventional cell.", "The remaining notes are on the crystal's structure and ground state.", "In a wide-gap oxide of Ti, V, Nb, Ta, Mo or W, the gap in r²SCAN is typically 0 to 15% below the measured edge of absorption, by our tests."], "caution": "Some of these results are doubtful; see the notes after them.", "structure": {"cell": {"a": 6.274, "b": 14.143, "c": 9.977, "beta": 99.82}, "sites": [["Cs", "4e", 0.1939, 0.1627, 0.3535], ["Mo", "4e", 0.2992, 0.044, 0.724], ["H", "4e", 0.3019, 0.7331, 0.8839], ["P", "4e", 0.1826, 0.5952, 0.7036], ["P", "4e", 0.3919, 0.628, 0.4748], ["O", "4e", 0.0141, 0.0333, 0.785], ["O", "4e", 0.1738, 0.6937, 0.7547], ["O", "4e", 0.1882, 0.5963, 0.5438], ["O", "4e", 0.2384, 0.5174, 0.0765], ["O", "4e", 0.2653, 0.1584, 0.6714], ["O", "4e", 0.3501, 0.5886, 0.3329], ["O", "4e", 0.3814, 0.5378, 0.7702], ["O", "4e", 0.4051, 0.0973, 0.9331], ["O", "4e", 0.3874, 0.7378, 0.4702]], "relaxed_in": "r²SCAN", "starting_structure": "a measured one from the Crystallography Open Database"}, "values": {"electron_mass_mₑ": 5.3, "electron_masses_by_direction_mₑ": {"along a": 1.8, "normal to the ab plane": "over 50", "along b": "over 50"}, "electron_density_of_states_mass_mₑ": 10, "effective_density_of_conduction_states_at_300_K_per_cm3": 8.1e+20, "conduction_bottom_at": "zone-boundary point k = (0.5, 0, −0.5)", "distance_to_the_next_conduction_band_eV": 0.0, "hole_mass_mₑ": 7.3, "hole_masses_by_direction_mₑ": {"along b": 4.0, "at 2° from c": 6.8, "at 2° from the normal to the bc plane": "over 50"}, "hole_density_of_states_mass_mₑ": 6.9, "effective_density_of_valence_states_at_300_K_per_cm3": 4.5e+20, "valence_top_at": "Γ", "distance_to_the_next_valence_band_eV": 0.0}, "ground_state": {"method": "r²SCAN", "program": "dft", "energy_above_hull_meV_per_atom": 0, "magnetic_order": "none"}, "notes_on_the_results": {"notes": ["Electrons, whose edge lies at the zone-boundary point k = (0.5, 0, −0.5): 1.82 mₑ along a, 54 normal to the ab plane and 630 along b, with a harmonic mean of 5.26. Their density-of-states mass, with all bands and valleys, is 10.1 mₑ. Two bands meet at the edge, to within 5 meV.", "Holes, whose edge lies at Γ: 4.00 mₑ along b, 6.82 at 2° from c and 73 at 2° from the normal to the bc plane, with a harmonic mean of 7.31. Their density-of-states mass, with all bands and valleys, is 6.86 mₑ. At the edge's own wavevector, the next band lies 0.15 eV lower. Among the states within 0.1 eV of the edge, that vertical distance falls to zero.", "A check of the slopes at some points suggests that the interpolation makes the holes about 7% too light."], "on_the_method": {"known_error": "We have no test on bands as narrow as its electrons' and holes', whose masses depend strongly on the functional, and whose real carriers often hop as small polarons."}}, "run_times": {"this_property": ["r²SCAN single point with band energies, 6 runs (56 atoms, 12 k-points): from 10 s (bands at 2 k-points) to 2.1 min (bands at 320 k-points) on 16 vCPUs (AMD EPYC), summing to 6.6 min.", "BoltzTraP2, band interpolation and Boltzmann transport (56 atoms, 20 bands, 283 irreducible k-points): 9 s on 4 vCPUs (AMD EPYC).", "Together these used 1.8 vCPU-hours."]}}